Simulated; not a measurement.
{"formula": "Sr2ZnSnS5", "space_group": "Cmc2_1", "property": "dielectric response", "method": {"name": "r²SCAN perturbation theory, at 0 K", "program": "dft", "known_error": "In our tests against measurements, in r²SCAN, electronic permittivities of main-group and closed-shell compounds were typically 4% too high (65 crystals), and static ones under 20 were 4% off (85, mostly measured at room temperature)."}, "notes": ["In our tests on crystals that have gaps under 1.5 eV and no Pb or Bi, the electronic permittivity was up to 40% off.", "The indices and the reflectance, at normal incidence, hold well below the gap and above the vibrations, and the polarisability is by Clausius and Mossotti's relation. A single permittivity is a mean over directions, and the single index and the reflectance follow from the mean electronic permittivity. The principal indices are listed lowest first, and the birefringence is their spread.", "Tensors have x along a and y in the plane of a and b, and a Born tensor is that of the atom at its site's listed position, with a row for each direction of the field. An element's sites are numbered in the structure's order.", "The listed frequencies are harmonic, at Γ and transverse, with each degenerate set given once. Stability away from Γ wasn't calculated.", "The static permittivity is for a cell that keeps its shape, so it leaves out any part from a piezoelectric strain.", "The values leave out spin–orbit coupling."], "caution": "Some of these results are doubtful; see the notes after them.", "values": {"static_permittivity": 17.2, "electronic_permittivity": 5.88, "ionic_permittivity": 11.4, "refractive_index": 2.42, "principal_refractive_indices": [2.39, 2.397, 2.487], "birefringence": 0.097, "reflectance_below_the_gap": 0.173, "electronic_polarisability_Å3_per_formula_unit": 31.0, "static_permittivity_tensor": [[18.4, 0, 0], [0, 13.4, 0], [0, 0, 19.9]], "electronic_permittivity_tensor": [[6.18, 0, 0], [0, 5.75, 0], [0, 0, 5.71]], "born_charges_e": [{"site": "Sr1", "mean": 2.65, "tensor": [[2.37, 0, 0], [0, 2.85, 0.27], [0, 0.35, 2.74]]}, {"site": "Sr2", "mean": 2.61, "tensor": [[2.47, 0, 0], [0, 2.63, -0.26], [0, 0.14, 2.72]]}, {"site": "Zn", "mean": 1.82, "tensor": [[2.03, 0, 0], [0, 1.84, 0.49], [0, 0.36, 1.58]]}, {"site": "Sn", "mean": 4.1, "tensor": [[5.47, 0, 0], [0, 3.72, -0.03], [0, -0.23, 3.11]]}, {"site": "S1", "mean": -2.1, "tensor": [[-2.3, 0, 0], [0, -2.44, -0.12], [0, 0.04, -1.56]]}, {"site": "S2", "mean": -2.36, "tensor": [[-3.07, 0, 0], [0, -1.65, 0.22], [0, 0.19, -2.37]]}, {"site": "S3", "mean": -2.4, "tensor": [[-2.91, 0, 0], [0, -2.06, -0.09], [0, -0.17, -2.22]]}, {"site": "S4", "mean": -2.11, "tensor": [[-2.03, 0, 0], [0, -2.32, 0.11], [0, 0.06, -1.98]]}, {"site": "S5", "mean": -2.2, "tensor": [[-2.03, 0, 0], [0, -2.57, 0.05], [0, 0, -2.01]]}], "infrared_active_frequencies_cm-1": [40, 50, 60, 68, 71, 78, 86, 87, 89, 96, 106, 114, 115, 118, 125, 149, 155, 161, 189, 190, 192, 203, 217, 218, 221, 224, 226, 238, 241, 252, 252, 261, 274, 275, 281, 284, 285, 293, 300, 301, 336, 351], "permittivity_that_each_adds": [2.59, 0.52, 0.0, 0.02, 0.07, 0.1, 0.04, 0.6, 0.42, 0.17, 0.05, 0.33, 0.0, 0.22, 0.01, 0.04, 2.64, 0.02, 0.29, 0.07, 0.02, 0.34, 0.53, 0.45, 0.02, 0.58, 0.3, 0.13, 0.34, 0.01, 0.08, 0.0, 0.06, 0.06, 0.02, 0.08, 0.03, 0.02, 0.0, 0.03, 0.05, 0.02], "other_optical_frequencies_cm-1": [51, 70, 92, 93, 145, 179, 213, 219, 284], "highest_polar_longitudinal_frequency_cm-1": 356}, "structure": {"cell": {"a": 3.918, "b": 17.262, "c": 12.41}, "sites": [["Sr", "4a", 0, 0.1022, 0], ["Sr", "4a", 0, 0.1266, 0.3679], ["Zn", "4a", 0, 0.4403, 0.2404], ["Sn", "4a", 0, 0.215, 0.6543], ["S", "4a", 0, 0.0655, 0.6369], ["S", "4a", 0, 0.278, 0.0125], ["S", "4a", 0, 0.3017, 0.2956], ["S", "4a", 0, 0.3582, 0.6772], ["S", "4a", 0, 0.4983, 0.9002]], "relaxed_in": "r²SCAN", "starting_structure": "a calculated one from the Alexandria database"}, "ground_state": {"method": "r²SCAN", "program": "dft", "energy_above_hull_meV_per_atom": 44, "magnetic_order": "none"}, "notes_on_the_results": {"notes": ["The k-mesh may be coarse for the vibrations. It wasn't refined further, since a small error in their forces would change the static permittivity by under 4%.", "The least direct gap is only 0.96 eV in r²SCAN, whose gaps are usually too narrow, so the electronic permittivity and the figures that grow with it may be too large. In our tests r²SCAN's ε∞ was 7% above measurement in GaAs, but 29% in Cu₂O, whose band edge has d states.", "Of the 11.4 that the ions add to the mean permittivity, 2.64 comes from the vibration at 155 cm⁻¹ (kinetic energy 81% S and 14% Sn) and 2.59 from that at 40 cm⁻¹ (48% Sr, 25% S and 19% Sn). The polar vibrations' mean frequency, weighted by what each adds and taken over inverse squares, is 71 cm⁻¹.", "The lowest optical vibration's kinetic energy is 48% Sr, 25% S and 19% Sn, and the highest one's 70% S and 29% Zn.", "The remaining notes are on the crystal's structure and ground state.", "At its size, the gap in r²SCAN is typically 20 to 40% too narrow, by our tests, and can be under half the real one."]}, "run_times": {"this_property": ["r²SCAN DFPT Γ-point phonons, permittivity and Born charges with their ground state (18 atoms, 81 k-points, further k-points of its own for the field's response): 5.8 min on 16 vCPUs (Intel Xeon)."]}}